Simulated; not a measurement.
{"property": "core-level binding energies and their shifts (XPS)", "surface": "bare Ir(111)", "species": "EtSH (ethanethiol), adsorbed whole. Its S is bonded to 1 Ir of the surface.", "structure_from": "r²SCAN+rVV10 in our DFT code relaxed it, after a search with a learned potential. It's the lowest structure found in which the adsorbate stays whole, and its reactions, which may lead lower, weren't searched for. In that functional it lies at -1.70 eV from the clean slab and the free adsorbate.", "series": ["Core levels after adsorption of H2S and the thiols, RSH, on bare Ir(111), changing the group R", "Core levels after adsorption of ethyl compounds, EtX, on bare Ir(111), changing the head group X", "Core levels after adsorption of EtSH on the close-packed faces of bare metals, changing the metal"], "slab": "The slab was cut from the bulk crystal, with 4 atomic layers. The lowest 2 are held at the bulk's places. Here its cell has 64 Ir, 2 C, S and 6 H in all, on 1.02 nm², which makes 0.98 of the added species per nm².", "definition": "A binding energy is the energy that takes one electron out of that atom's core shell, with the other electrons relaxed and the nuclei held, as in the main line of an X-ray photoelectron spectrum (XPS). It counts from the Fermi level. For a shift from a gas, the clean face's work function is added. A shift is this line less the other, so that a positive one is a higher binding energy. Its initial-state part is the change in the depth of the shell's Kohn–Sham level without a hole, and its final-state part is the rest, which is negative where the hole is better screened. Satellites, multiplets and vibrations are left out.", "method": "Plane-wave PAW DFT in VASP 6.6.1, in r²SCAN, RPBE and PBEsol, all on that one structure, with a cutoff of 450 eV, real-space projectors, Gaussian smearing of 0.15 eV, a shifted 3×3 mesh, and the Coulomb kernel cut off across the vacuum. The PAW files are Ir, C, S_GW and H. Each energy is the difference of two self-consistent total energies, with and without the hole (ΔSCF). The hole is spherical and has no spin, and the rest of the core is frozen. The runs have no spin. The electron goes to the Fermi level. Our own classical correction, for a charge and its mirror image with the calculated dipole, takes out the repulsion of the hole's periodic images. Charges are Bader's, from critic2, and count the hole's own. They're only a rough guide to a shift, since a hole makes its atom's basin swell, and the border between two atoms of one element moves easily. So a species' gain of Bader electrons overstates what the hole draws from the slab, most of all where its atom is bonded to the surface. A bond here is a distance within about 0.4 Å of the sum of two covalent radii.", "scale": "The calculation gives only differences, so each functional is made to match one measured line of each element, which no shift depends on: S 2p3/2 at 170.2 eV in H2S gas (as given by Jolly, 1980); C 1s at 290.84 eV in CH4 gas (as given by Wang and Chong, 2025); Ir 4f7/2 at 60.8 eV from the Fermi level in iridium (as given by the X-Ray Data Booklet).", "known_errors": "Our lab check was on faces of metals, clean and with atoms or small molecules. r²SCAN missed 19 measured shifts of the substrate's own top atoms by 0.07 eV on average, or 20% of their mean size (RPBE by 0.06 eV and PBEsol by 0.06 eV), and by 0.1 at most, and had the right sign in 15 of the 15 of 0.2 eV or more. It missed 34 binding energies by 0.20 eV on average, or 0.05% (RPBE by 0.26 eV and PBEsol by 0.27 eV), and by 0.7 at most. In a change of those from one species or surface to another it missed by 0.29 eV, or 23% of the changes' mean size. That met our own marks. It had no case like this one, with such a species on this sort of substrate, so these values' errors may be larger. On the molecules by which we chose the PAW files, r²SCAN's shifts differed on average from those of all-electron PySCF, whose whole core relaxes, by 0.29 eV for S (6%; 6 molecules; 0.05 eV in the final-state part alone) and 0.05 eV for C (1%; 10 molecules; 0.03 eV in the final-state part alone). No all-electron calculation has tested the frozen core of Ir. In tests on Al, Cu or Ru, a line moved by 0.02 eV on average and 0.07 at most with the holes twice as far apart, at the same coverage (6 holes, in PBEsol); by 0.01 eV on average and 0.02 at most with a finer k-mesh (6 holes, in PBEsol); by 0.04 eV on average and 0.14 at most with a cutoff of 600 eV and exact projectors (6 holes, in r²SCAN). At the top of a tall species the holes' distance moved one by 0.11 eV. No thicker slab of a metal was tested. No shift of a surface species from a free molecule was checked against measurements, and such a one also has the error of the face's vacuum level. The lines are for this coverage, and include the field of the species in the other cells. In three PBEsol tests outside metals, a quarter of the coverage moved a line by 0.14 to 0.37 eV, or 14 to 27% of the species' change to the vacuum level. A line also depends on its structure: bonds 0.02 Å shorter moved one molecule's Hf 4f by 0.22 eV.", "substrate": {"about": "Its own lines are of a hole in a supercell of 64 atoms of the bulk crystal, at the slab's calculated lattice. The scales' crystals have lattices of their own, so even a pure metal's line can differ a little from the one that sets its scale.", "binding_energy_eV": {"Ir 4f7/2": {"r²SCAN": 60.81, "RPBE": 60.81, "PBEsol": 60.81}}, "clean_face's_work_function_eV": {"r²SCAN": 5.56, "RPBE": 5.35, "PBEsol": 5.64}, "work_function_with_the_species_in_r²SCAN_eV": 4.44}, "lines": [{"line": "S 2p3/2", "atom": "S1", "which_is": "S in EtSH, bonded to H and C, and to Ir of the surface", "atoms_like_it_with_itself": 1, "bond_lengths_ang": {"H": [1.35], "C": [1.84], "surface Ir": [2.31]}, "height_over_the_clean_face's_outermost_heavy_atom_ang": 2.4, "binding_energy_eV": {"r²SCAN": 163.56, "RPBE": 163.57, "PBEsol": 163.53}, "shifts": [{"from": "free EtSH's S bonded to H and C", "eV": {"r²SCAN": -0.05, "RPBE": -0.23, "PBEsol": -0.05}, "initial-state_part_in_r²SCAN_eV": 3.0, "final-state_part_in_r²SCAN_eV": -3.05}], "in_r²SCAN": {"bader_charge_without_and_with_the_hole_e": [0.13, -0.08], "species'_gain_of_bader_electrons_with_the_hole": 0.67, "correction_for_the_hole's_images_already_included_eV": -0.02}}, {"line": "C 1s", "atom": "C2", "which_is": "C in EtSH, bonded to 2 H, C and S", "atoms_like_it_with_itself": 1, "bond_lengths_ang": {"H": [1.09, 1.1], "C": [1.51], "S": [1.84]}, "height_over_the_clean_face's_outermost_heavy_atom_ang": 3.3, "binding_energy_eV": {"r²SCAN": 284.9, "RPBE": 284.9, "PBEsol": 284.87}, "shifts": [{"from": "free EtSH's C bonded to 2 H, C and S", "eV": {"r²SCAN": -1.08, "RPBE": -1.22, "PBEsol": -1.07}, "initial-state_part_in_r²SCAN_eV": 1.49, "final-state_part_in_r²SCAN_eV": -2.57}], "in_r²SCAN": {"bader_charge_without_and_with_the_hole_e": [-0.1, -1.07], "species'_gain_of_bader_electrons_with_the_hole": 0.56, "correction_for_the_hole's_images_already_included_eV": -0.07}}, {"line": "C 1s", "atom": "C3", "which_is": "C in EtSH, bonded to 3 H and C", "atoms_like_it_with_itself": 1, "bond_lengths_ang": {"H": [1.09, 1.09, 1.1], "C": [1.51]}, "height_over_the_clean_face's_outermost_heavy_atom_ang": 3.4, "binding_energy_eV": {"r²SCAN": 284.48, "RPBE": 284.53, "PBEsol": 284.42}, "shifts": [{"from": "free EtSH's C bonded to 3 H and C", "eV": {"r²SCAN": -0.86, "RPBE": -0.97, "PBEsol": -0.86}, "initial-state_part_in_r²SCAN_eV": 1.31, "final-state_part_in_r²SCAN_eV": -2.17}], "in_r²SCAN": {"bader_charge_without_and_with_the_hole_e": [0.01, -1.12], "species'_gain_of_bader_electrons_with_the_hole": 0.39, "correction_for_the_hole's_images_already_included_eV": -0.14}}, {"line": "Ir 4f7/2", "atom": "Ir4", "which_is": "surface Ir bonded to 9 Ir, and to S of the species", "atoms_like_it_with_itself": 1, "bond_lengths_ang": {"Ir": "2.73 to 2.77", "species S": [2.31]}, "height_over_the_clean_face's_outermost_heavy_atom_ang": 0.1, "binding_energy_eV": {"r²SCAN": 60.69, "RPBE": 60.68, "PBEsol": 60.67}, "shifts": [{"from": "the substrate's own line", "eV": {"r²SCAN": -0.12, "RPBE": -0.13, "PBEsol": -0.14}, "initial-state_part_in_r²SCAN_eV": -0.29, "final-state_part_in_r²SCAN_eV": 0.17}], "in_r²SCAN": {"bader_charge_without_and_with_the_hole_e": [-0.01, -0.16], "correction_for_the_hole's_images_already_included_eV": 0.0}}], "agreement_of_the_functionals": {"shifts_whose_sign_they_agree_on": 3, "shifts_whose_sign_they_disagree_on": 0, "other_shifts_within_0.1_eV_of_zero_in_one_or_more": 1, "their_mean_span": "0.12 eV, or 22% of the shifts' mean size"}, "clean_face's_top_atoms'_binding_energies_in_r²SCAN_eV": ["Ir bonded to 9 Ir, 0.0 Å deep: 60.34", "Ir bonded to 12 Ir, 2.2 Å deep: 60.96"], "structure": {"about": "In Å, with z along the outward normal. The atoms with lines are numbered, and the rest of the species and the slab's nearest atoms follow.", "cell_ang": [[10.844, 0.0, 0.0], [-5.422, 9.391, 0.0], [0.0, 0.0, 21.0]], "atoms": ["S1 0.00 0.00 0.00", "C2 1.25 1.06 0.83", "C3 2.55 0.32 1.02", "Ir4 0.18 0.06 -2.30", "H 3.27 0.98 1.51", "H 2.42 -0.58 1.61", "H 2.98 0.04 0.05", "H 0.79 1.33 1.79", "H 1.36 1.97 0.23", "H -1.04 0.83 0.22", "Ir 2.91 0.05 -2.44", "Ir 1.53 2.42 -2.44", "Ir 1.54 -2.31 -2.44", "Ir -1.19 2.43 -2.44", "Ir -1.20 -2.31 -2.44", "Ir -2.57 0.05 -2.44", "Ir 0.17 -1.50 -4.58", "Ir 1.52 0.83 -4.59", "Ir -1.18 0.83 -4.59"]}, "run_times": ["the ground state of a slab in VASP, in PBEsol and then RPBE and then r²SCAN (73 atoms): 1,850 s on 16 vCPUs (AMD EPYC).", "a core hole of a slab in VASP, in PBEsol and then RPBE and then r²SCAN, 4 runs (73 atoms): 1,697 to 3,522 s each on 16 vCPUs (AMD EPYC)."]}